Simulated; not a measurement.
{"series": "The residual resistivity of aluminides with Al on sites of the other element, about 12 for each 100 of all the crystal's sites", "what_changes": "the host", "about": "These values are gathered from the members' own records, and the series may have further members that aren't given here. A pair of members is compared in the methods that have both. The methods disagree on it if two put it in opposite orders, each by more than any stated margin, and it's otherwise too close to tell if one is within that margin. Signs are counted likewise. A percentage is null where the mean size is within the margin. Agreement between methods doesn't show that they're right.", "quantities": [{"quantity": "the residual resistivity, in µΩ·cm", "methods_and_checks": ["The Kubo–Greenwood formula on plane-wave DFT in VASP, with our own extrapolation from an added scattering rate η to none, in three random supercells of about 200 sites, with their atoms at rest after relaxations by a learned potential and then PBEsol. The cells' scatter leaves a value unsure by several per cent or more, in all the methods alike, so close members' order is unsure. We didn't calculate whether a crystal would hold so much disorder. We compared about 680 of our results with about 3 defects for each 100 sites, in PBEsol, with the dilute limit by another method and program, which they needn't match exactly. In hosts with ample carriers, about 530 defects with no spin gave a median of 0.99 times that limit, with four fifths between 0.78 and 1.22 times, and all between 0.3 and 2.5. Another 70 weak scatterers, whose limit is under 5 µΩ·cm, gave 0.8 to 2.3 times, and 34 that were run with spin 0.2 to 1.9. In semimetals and other hosts with few carriers, 46 gave 0.1 to 3.3 times. That leaves out the cases that we call unresolved and ten whose guests lay in another place, and no larger amount was compared. The functionals share these errors, so their spread is no bound on them. This method narrowly passed its lab check on crystals. r²SCAN (or PBEsol, for three with moments) was off by a factor of 1.32 on average, where our limit for passing is 1.35, against the measured residual resistivities of 21 crystals with 2 to 26% of vacancies or solutes. It gave 0.6 to 1.3 times the measured value, but 3.5 times for one nitride whose perfect crystal is unstable. It put in the right order all ten pairs that differ only in amount, and whose measured values differ by over 20%. None had interstitials or exchanged atoms, and none was of NiAl, TiN, Ru, Mo, Rh or Ir."], "members": [{"member": "Al3Nb (D022), with 12.0 for each 100 of all its sites, which is 48% of its Nb sites", "note": "The perfect crystal should give zero, but gives 37 µΩ·cm in r²SCAN, 58 µΩ·cm in PBEsol and 57 µΩ·cm in LDA, as the fit can take low transitions between a crystal's own bands for scattering. So the method may not resolve this value, which could be much too high. The perfect crystal has few or slow carriers, which so few k-points sample poorly, so with few or weak defects the value may be off severalfold. A cell changed its shape by 5%, which a film's surroundings might not allow.", "r²SCAN": 118.0, "PBEsol": 116.0, "LDA": 116.0}, {"member": "Al3Sc (L12), with 12.0 for each 100 of all its sites, which is 48% of its Sc sites", "r²SCAN": 41.4, "PBEsol": 42.6, "LDA": 43.6}, {"member": "Al3Ti (D022), with 12.0 for each 100 of all its sites, which is 48% of its Ti sites", "note": "A cell changed its shape by 5%, which a film's surroundings might not allow.", "r²SCAN": 80.1, "PBEsol": 81.1, "LDA": 82.4}, {"member": "Al3Zr (D023), with 12.0 for each 100 of all its sites, which is 48% of its Zr sites", "r²SCAN": 76.3, "PBEsol": 75.9, "LDA": 76.4}, {"member": "CoAl (CsCl type), with 11.8 for each 100 of all its sites, which is 24% of its Co sites", "note": "Its moments began parallel, and its electrons' spins never flip. Unaligned moments or spin–orbit coupling could raise the value. r²SCAN tends to overestimate metals' moments. The methods differ by over 30%.", "PBEsol": 93.9, "r²SCAN": 58.8, "LDA": 94.7}, {"member": "CuAl (space group C2/m), with 12.0 for each 100 of all its sites, which is 24% of its Cu sites", "r²SCAN": 47.9, "PBEsol": 42.5, "LDA": 41.0}, {"member": "CuAl2 (θ phase), with 11.9 for each 100 of all its sites, which is 36% of its Cu sites", "note": "In r²SCAN, PBEsol and LDA a higher range of η moves the value by over 20%.", "r²SCAN": 10.8, "PBEsol": 9.8, "LDA": 9.6}, {"member": "IrAl (CsCl type), with 11.8 for each 100 of all its sites, which is 24% of its Ir sites", "note": "Spin–orbit coupling, which these values lack, raised the resistivity of a lone defect of their sort by 46% in our other runs. A cell changed its shape by 10%, which a film's surroundings might not allow. So it may no longer have the named structure.", "r²SCAN": 104.0, "PBEsol": 103.0, "LDA": 103.0}, {"member": "Mo3Al (A15), with 12.0 for each 100 of all its sites, which is 16% of its Mo sites", "r²SCAN": 150.0, "PBEsol": 148.0, "LDA": 147.0}, {"member": "Ni2Al3 (D513), with 12.0 for each 100 of all its sites, which is 30% of its Ni sites", "note": "In the relaxation up to 12 of a cell's atoms on sites moved by over 0.6 Å, so many of its defects may have changed their form, and the name says only how they began.", "r²SCAN": 80.8, "PBEsol": 72.0, "LDA": 71.0}, {"member": "Ni3Al (L12), with 12.0 for each 100 of all its sites, which is 16% of its Ni sites", "PBEsol": 143.0, "r²SCAN": 149.0, "LDA": 138.0}, {"member": "NiAl (CsCl type), with 11.8 for each 100 of all its sites, which is 24% of its Ni sites", "note": "A cell changed its shape by 6%, which a film's surroundings might not allow.", "r²SCAN": 43.9, "PBEsol": 42.4, "LDA": 41.5}, {"member": "RhAl (CsCl type), with 11.8 for each 100 of all its sites, which is 24% of its Rh sites", "note": "A cell changed its shape by 4%, which a film's surroundings might not allow.", "r²SCAN": 98.9, "PBEsol": 95.8, "LDA": 94.8}, {"member": "Ru2Al3 (Os2Al3 type), with 12.0 for each 100 of all its sites, which is 30% of its Ru sites", "note": "Above about 300 µΩ·cm, localisation and the functionals' too small gaps matter, so the true value may be far higher.", "r²SCAN": 354.0, "PBEsol": 327.0, "LDA": 322.0}, {"member": "RuAl (CsCl type), with 11.8 for each 100 of all its sites, which is 24% of its Ru sites", "r²SCAN": 124.0, "PBEsol": 124.0, "LDA": 123.0}, {"member": "TiAl (L10), with 11.8 for each 100 of all its sites, which is 24% of its Ti sites", "note": "These cells have no spin, though r²SCAN gives their host or guest moments in some of our other runs. So r²SCAN's value may not be for its own lowest state.", "r²SCAN": 108.0, "PBEsol": 111.0, "LDA": 112.0}], "agreement": {"margin": 2.0, "all methods": {"on_each_member's_sign": {"agree": 16, "disagree": 0}, "on_each_pair's_order": {"agree": 110, "disagree": 6, "too_close_to_tell": 4}}, "PBEsol against r²SCAN": {"on_each_member's_sign": {"agree": 16, "disagree": 0}, "on_each_pair's_order": {"agree": 110, "disagree": 4, "too_close_to_tell": 6}, "mean_difference": -1.12, "mean_absolute_difference_as_percent_of_the_mean_size": 6.0, "mean_absolute_difference_in_changes_between_members_as_percent_of_their_mean_size": 13.8}, "LDA against r²SCAN": {"on_each_member's_sign": {"agree": 16, "disagree": 0}, "on_each_pair's_order": {"agree": 110, "disagree": 6, "too_close_to_tell": 4}, "mean_difference": -1.87, "mean_absolute_difference_as_percent_of_the_mean_size": 7.2, "mean_absolute_difference_in_changes_between_members_as_percent_of_their_mean_size": 16.3}}}]}